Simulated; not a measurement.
{"formula": "HfTiIr2Cu2Ga2", "space_group": "P-4m2", "property": "relaxed structure and formation energy", "method": {"name": "r²SCAN", "program": "dft", "known_error": "On alloys and other crystals with few anions or none in our tests, it missed measured formation enthalpies by 0.05 eV per atom and volumes by 1.5% on average. Its competing phases and elements may have used any of our builds. Put on one zero, their energies agreed within 0.13 meV per atom in nine of ten, but about one magnetic run in fifty ended in another state."}, "notes": ["A learned potential took the relaxation's first steps, and DFT finished it. No distortion of lower symmetry was looked for, except any that an order of spins or orbitals brings, so the crystal may be unstable against one.", "The values with spin–orbit coupling rest on a further run, with no atom moved. All the others leave it out.", "The hull is built from a list of measured and predicted phases of these elements, in the same method. Most of those were relaxed by a learned potential and then loosely by DFT, which in a few left the potential's cell as it was.", "In our tests the cohesive energies of 22 transition metals missed by 0.4 eV per atom on average, and a compound carries its elements' errors in proportion.", "The states at the Fermi level are averaged over about 0.1 eV.", "A label such as Ga1 counts that element's sites, in the structure's order.", "Our list of phases has no other structure of this formula, so none was compared."], "structure": {"cell": {"a": 4.294, "c": 6.344}, "sites": [["Hf", "1a", 0, 0, 0], ["Ti", "1c", 0.5, 0.5, 0.5], ["Ir", "2g", 0, 0.5, 0.2632], ["Cu", "2g", 0, 0.5, 0.7302], ["Ga", "1b", 0.5, 0.5, 0], ["Ga", "1d", 0, 0, 0.5]], "relaxed_in": "r²SCAN", "before_relaxation": {"source": "a calculated one from the Open Quantum Materials Database", "space_group": "P-4m2", "cell": {"a": 4.366, "c": 6.24}, "sites": [["Hf", "1a", 0, 0, 0], ["Ti", "1c", 0.5, 0.5, 0.5], ["Ir", "2g", 0, 0.5, 0.2624], ["Cu", "2g", 0, 0.5, 0.7326], ["Ga", "1b", 0.5, 0.5, 0], ["Ga", "1d", 0, 0, 0.5]]}}, "values": {"formation_energy_eV_per_atom": -0.564, "energy_above_hull_meV_per_atom": 107, "cohesive_energy_eV_per_atom": 5.41, "band_gap_eV": 0.0, "states_at_fermi_level_per_eV_per_atom": 0.65, "unenhanced_sommerfeld_coefficient_mJ_per_K2_per_mol_of_atoms": 1.52, "density_g_per_cm3": 12.45, "volume_Å3_per_atom": 14.62, "magnetic_order": "none", "formation_energy_with_spin_orbit_eV_per_atom": -0.559, "band_gap_with_spin_orbit_eV": 0.0, "states_at_fermi_level_with_spin_orbit_per_eV_per_atom": 0.66, "dimensions_of_bonding": 3, "is_polar": false, "nearest_neighbours_Å": {"Cu–Ga": 2.6, "Ti–Cu": 2.6, "Ir–Ga": 2.62, "Ti–Ir": 2.62, "Hf–Ir": 2.72}, "neighbours": {"Hf": "4 Ir at 2.72 Å, 4 Cu at 2.75 Å and 6 Ga (4 at 3.04 and 2 at 3.17 Å)", "Ti": "4 Cu at 2.60 Å, 4 Ir at 2.62 Å and 4 Ga at 3.04 Å", "Ir": "2 Ti at 2.62 Å, 4 Ga (2 at 2.62 and 2 at 2.72 Å), 2 Hf at 2.72 Å and 5 Cu (1 at 2.96 and 4 at 3.04 Å)", "Cu": "2 Ti at 2.60 Å, 4 Ga (2 at 2.60 and 2 at 2.75 Å), 2 Hf at 2.75 Å and 5 Ir (1 at 2.96 and 4 at 3.04 Å)", "Ga1": "4 Ir at 2.72 Å, 4 Cu at 2.75 Å and 4 Hf at 3.04 Å", "Ga2": "4 Cu at 2.60 Å, 4 Ir at 2.62 Å, 4 Ti at 3.04 Å and 2 Hf at 3.17 Å"}, "lowest_mixture_of_other_formulas": [{"formula": "HfIrGa", "space_group": "P-62m", "share_of_atoms": 0.375, "formation_energy_eV_per_atom": -0.924, "structure_is_by_analogy": true}, {"formula": "TiIrGa", "space_group": "P-62m", "share_of_atoms": 0.375, "formation_energy_eV_per_atom": -0.865, "structure_is_from": "Alexandria"}, {"formula": "Cu", "share_of_atoms": 0.25}], "energy_above_that_mixture_meV_per_atom": 107}, "notes_on_the_results": {"notes": ["The formation energy is relative to hcp Hf, ω-Ti (lower in r²SCAN than its usual form), fcc Ir, fcc Cu and α-Ga.", "No lower state came from starting with parallel or opposed spins."]}, "run_times": {"relaxation_and_ground_state": ["The learned potential PET-MAD, first guess at the structure, which DFT may not use (8 atoms): 8 s on 4 vCPUs (AMD EPYC).", "r²SCAN single point, 9 runs: from 17 s (8 atoms, 256 k-points, light settings) to 71 s (16 atoms, 128 k-points, spin-polarised, light settings) on 4 vCPUs (Intel Xeon), summing to 6.2 min.", "r²SCAN single point (16 atoms, 128 k-points, spin-polarised, light settings): 34 s on 16 vCPUs (Intel Xeon).", "r²SCAN relaxation (8 atoms, 288 k-points, 5 steps): 35 s on 4 vCPUs (Intel Xeon).", "r²SCAN relaxation (8 atoms, 720 k-points, 5 steps): 21 s on 16 vCPUs (Intel Xeon).", "r²SCAN single point with band energies (8 atoms, 384 k-points, bands at 186 k-points): 57 s on 4 vCPUs (Intel Xeon).", "r²SCAN single point with density of states (8 atoms, 245 k-points, 1,960-point k-mesh for the density of states): 43 s on 4 vCPUs (Intel Xeon).", "r²SCAN+SOC single point with density of states (8 atoms, 245 k-points, 1,960-point k-mesh for the density of states): 54 s on 16 vCPUs (Intel Xeon).", "Together these used 64 vCPU-minutes."]}}